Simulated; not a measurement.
{"formula": "Pr3CoGe2", "space_group": "Pnma", "property": "band gap", "method": {"name": "HSE06, without phonons or spin–orbit coupling", "program": "our DFT code", "known_error": "In our tests HSE06 closed several narrow gaps, of up to 0.3 eV, and an optical one of 0.75 eV. A zero can also be false where the real crystal has a lower symmetry."}, "notes": ["The remaining notes are on the crystal's structure and ground state.", "Pr is calculated as trivalent, with its 4f electrons held in the core, so their moment and levels are left out. Its PAW file is pslibrary's, regenerated with an added f projector that was set by agreement with VASP.", "r²SCAN puts the magnetic metals Cr, Fe and Co too low in energy beside many of their compounds, so one that has been made can seem unstable, most of all where that element is among its competing phases.", "r²SCAN can give a metal moments that are too large, or that the real one lacks, and can choose the wrong order."], "values": {"band_gap_eV": 0.0}, "structure": {"cell": {"a": 12.038, "b": 4.319, "c": 11.688}, "sites": [["Pr", "4c", 0.056, 0.25, 0.1302], ["Pr", "4c", 0.2188, 0.25, 0.8007], ["Pr", "4c", 0.3806, 0.25, 0.0602], ["Co", "4c", 0.1326, 0.25, 0.3738], ["Ge", "4c", 0.3051, 0.25, 0.4936], ["Ge", "4c", 0.4751, 0.25, 0.8175]], "relaxed_in": "r²SCAN", "starting_structure": "a calculated one from the Materials Project"}, "ground_state": {"method": "r²SCAN", "program": "our DFT code", "energy_above_hull_meV_per_atom": 59, "band_gap_eV": 0.0, "magnetic_order_without_4f_moments": "ferrimagnetic"}, "notes_on_the_results": {"notes": ["Neither spin has a gap at the Fermi level in HSE06."]}, "run_times": {"this_property": ["Our DFT code, HSE06 single point with band energies (24 atoms, 24 k-points, bands at 10 k-points, spin-polarised): 76 min on 32 vCPUs (AMD EPYC).", "Our DFT code, HSE06 single point (24 atoms, 24 k-points, spin-polarised): 16 min on 32 vCPUs (AMD EPYC).", "Together these used 49 vCPU-hours."]}}